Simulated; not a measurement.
{"formula": "ZnMoO4", "space_group": "P-1", "property": "relaxed structure and ground state", "method": {"name": "PBEsol", "program": "dft", "in_general": "The crystal is relaxed with density functional theory in a plane-wave PAW code, using PBEsol, a GGA functional, with spin. DFT starts from a learned potential's guess (PET-MAD or PET-OMat) where that lies near the starting structure, and from the starting structure too where the guess goes far. A few collinear magnetic orders are tried wherever a moment survives, and the relaxation keeps the starting symmetry unless such an order lowers it. All this is at 0 K, for perfectly ordered crystals, without zero-point energy, spin–orbit coupling, a Hubbard U or long-range dispersion forces."}, "values": {"volume_Å3_per_atom": 14.37, "density_g_per_cm3": 4.34, "formation_energy_eV_per_atom": -1.837, "band_gap_eV": 3.47, "least_direct_gap_eV": 3.55, "magnetic_order": "none"}, "structure": {"cell": {"a": 6.971, "b": 8.31, "c": 9.722, "alpha": 96.49, "beta": 107.18, "gamma": 101.89}, "sites": [["Zn", "2i", 0.0318, 0.1158, 0.2887], ["Zn", "2i", 0.2536, 0.6943, 0.9101], ["Zn", "2i", 0.4666, 0.3034, 0.5131], ["Mo", "2i", 0.0218, 0.2953, 0.6246], ["Mo", "2i", 0.3019, 0.3938, 0.1619], ["Mo", "2i", 0.4939, 0.0145, 0.2432], ["O", "2i", 0.0222, 0.1221, 0.7147], ["O", "2i", 0.0472, 0.2681, 0.143], ["O", "2i", 0.1435, 0.2709, 0.485], ["O", "2i", 0.1507, 0.4806, 0.7526], ["O", "2i", 0.236, 0.7036, 0.4625], ["O", "2i", 0.2607, 0.5573, 0.0701], ["O", "2i", 0.263, 0.8664, 0.7629], ["O", "2i", 0.3397, 0.9026, 0.0713], ["O", "2i", 0.349, 0.1413, 0.3168], ["O", "2i", 0.4429, 0.2825, 0.0818], ["O", "2i", 0.4466, 0.4797, 0.3509], ["O", "2i", 0.4508, 0.1293, 0.6439]], "relaxed_in": "PBEsol", "starting_structure": "a measured one from the Crystallography Open Database", "before_relaxation": {"space_group": "P-1", "cell": {"a": 6.965, "b": 8.373, "c": 9.625, "alpha": 96.3, "beta": 106.72, "gamma": 103.28}, "sites": [["Zn", "2i", 0.0323, 0.113, 0.2862], ["Zn", "2i", 0.2508, 0.6946, 0.9094], ["Zn", "2i", 0.4647, 0.3057, 0.5114], ["Mo", "2i", 0.0208, 0.2957, 0.6251], ["Mo", "2i", 0.3001, 0.3964, 0.1591], ["Mo", "2i", 0.4952, 0.0115, 0.2441], ["O", "2i", 0.0212, 0.1272, 0.7172], ["O", "2i", 0.0493, 0.2668, 0.1416], ["O", "2i", 0.1441, 0.2685, 0.4857], ["O", "2i", 0.1484, 0.4838, 0.7513], ["O", "2i", 0.2336, 0.6991, 0.4607], ["O", "2i", 0.2532, 0.5624, 0.0738], ["O", "2i", 0.2637, 0.867, 0.7635], ["O", "2i", 0.3414, 0.906, 0.0712], ["O", "2i", 0.3506, 0.1395, 0.317], ["O", "2i", 0.4404, 0.29, 0.0732], ["O", "2i", 0.442, 0.479, 0.3491], ["O", "2i", 0.4504, 0.13, 0.6447]]}}, "measured": ["Measured at an unlisted temperature: a = 6.965 Å, b = 8.373 Å, c = 9.625 Å, α = 96.30°, β = 106.72° and γ = 103.28° (Abrahams, Journal of Chemical Physics 46, 2052, 1967; COD 1528282). The relaxed volume is 0.7% larger. In the measured cell, the relaxed fractional coordinates put every atom within 0.11 Å of its measured place."], "notes_on_the_results": {"notes": ["Relaxed ZnMoO₄: space group P-1, 36 atoms in the primitive cell, 14.37 Å³ per atom, 4.34 g/cm³", "Neighbours: Zn1 has 5 O at 1.93 to 2.11 Å [distorted ZnO₅ trigonal bipyramid]. Zn2 and Zn3 have 6 O at 1.98 to 2.26 Å [ZnO₆ octahedron, uneven bonds, angles 78 to 104°]. Mo1, Mo2 and Mo3 have 4 O at 1.73 to 1.83 Å [MoO₄ tetrahedron, angles 106 to 114°]. O1, O4, O5, O6, O8, O10 and O12 have 1 Mo at 1.73 to 1.77 Å and 1 Zn at 1.93 to 2.06 Å (Mo–O–Zn 138 to 170°). O2, O3, O7 and O9 have 1 Mo at 1.80 to 1.83 Å and 2 Zn at 2.01 to 2.14 Å. O11 has 1 Mo at 1.79 Å and 2 Zn at 1.98 and 2.26 Å. The shortest Zn–Zn distance is 3.12 Å, Zn–Mo 3.26 Å and Mo–Mo 3.75 Å.", "Formation energy: −1.837 eV per atom, from hcp Zn (space group P6_3/mmc), bcc Mo (space group Im-3m) and O₂ molecules.", "Magnetism: no moments survive from a start with parallel spins.", "Band gap (PBEsol): 3.47 eV, indirect, from a point near k = (−0.33, 0.47, 0.25) to the zone-boundary point k = (0, 0, 0.5). The least direct gap is 3.55 eV, at a point near k = (−0.12, 0.22, 0.34). Here k is in the reciprocal axes of the conventional cell."]}, "run_times": {"this_calculation": ["The learned potential PET-MAD, first guess at the structure, which DFT may not use (36 atoms): 12 s on 4 vCPUs (AMD EPYC).", "PBEsol single point, 2 runs (36 atoms): 21 s (24 k-points, spin-polarised) and 29 s (90 k-points) on 16 vCPUs.", "PBEsol relaxation (36 atoms, 24 k-points, 6 steps): 11 s on 16 vCPUs (AMD EPYC).", "PBEsol single point with band energies, 2 runs (36 atoms, 24 k-points): 17 s (bands at 23 k-points) and 26 s (bands at 94 k-points) on 16 vCPUs.", "Together these used 29 vCPU-minutes."]}}